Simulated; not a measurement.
{"formula": "BaTe3O7", "space_group": "P2_1/c", "property": "dielectric response", "method": {"name": "r²SCAN perturbation theory, at 0 K", "program": "dft", "known_error": "In our tests against measurements, in r²SCAN, electronic permittivities of main-group and closed-shell compounds were typically 4% too high (65 crystals), and static ones under 20 were 4% off (85, mostly measured at room temperature)."}, "notes": ["The indices and the reflectance, at normal incidence, hold well below the gap and above the vibrations, and the polarisability is by Clausius and Mossotti's relation. A single permittivity is a mean over directions, and the single index and the reflectance follow from the mean electronic permittivity. The principal indices are listed lowest first, and the birefringence is their spread.", "Tensors have x along a and y in the plane of a and b, and a Born tensor is that of the atom at its site's listed position, with a row for each direction of the field. An element's sites are numbered in the structure's order.", "The listed frequencies are harmonic, at Γ and transverse, with each degenerate set given once. Stability away from Γ wasn't calculated.", "The values leave out spin–orbit coupling.", "The remaining notes are on the crystal's structure and ground state.", "The gap in r²SCAN is typically 20 to 30% too narrow, by our tests."], "values": {"static_permittivity": 19.9, "electronic_permittivity": 4.09, "ionic_permittivity": 15.8, "refractive_index": 2.02, "principal_refractive_indices": [1.927, 2.018, 2.119], "birefringence": 0.191, "reflectance_below_the_gap": 0.114, "electronic_polarisability_Å3_per_formula_unit": 22.2, "static_permittivity_tensor": [[16.0, 0, -3.1], [0, 19.0, 0], [-3.1, 0, 24.6]], "electronic_permittivity_tensor": [[4.05, 0, -0.38], [0, 4.07, 0], [-0.38, 0, 4.15]], "born_charges_e": [{"site": "Ba", "mean": 2.93, "tensor": [[3.29, 0.11, 0.19], [-0.02, 2.62, 0.13], [0.34, 0.06, 2.88]]}, {"site": "Te1", "mean": 3.94, "tensor": [[2.81, 0.02, -1.16], [0.05, 4.9, -0.75], [-0.69, -1.78, 4.1]]}, {"site": "Te2", "mean": 3.83, "tensor": [[3.97, -1.51, -0.58], [-0.98, 4.81, -0.02], [-1.4, 0.21, 2.72]]}, {"site": "Te3", "mean": 3.98, "tensor": [[4.19, -0.31, -0.76], [-0.43, 2.23, 0.36], [-0.46, -0.11, 5.52]]}, {"site": "O1", "mean": -1.81, "tensor": [[-2.5, -0.19, 0.23], [-0.47, -1.48, -0.15], [0.2, -0.27, -1.45]]}, {"site": "O2", "mean": -2.21, "tensor": [[-2.18, -0.59, 0.2], [-0.67, -2.71, 0.82], [0.47, 0.9, -1.75]]}, {"site": "O3", "mean": -2.24, "tensor": [[-1.93, 0.97, 0.36], [1.03, -2.74, -0.52], [0.4, -0.52, -2.04]]}, {"site": "O4", "mean": -1.95, "tensor": [[-2.05, -0.18, 1.03], [-0.27, -1.39, -0.11], [0.76, 0.01, -2.41]]}, {"site": "O5", "mean": -2.35, "tensor": [[-1.14, -0.08, -0.17], [0.17, -2.41, -0.47], [-0.05, -1.53, -3.49]]}, {"site": "O6", "mean": -1.93, "tensor": [[-1.36, 0.36, 0.27], [0.09, -1.56, -0.04], [-0.18, -0.81, -2.87]]}, {"site": "O7", "mean": -2.19, "tensor": [[-3.1, -1.55, 0.39], [-0.65, -2.28, 0.03], [0.61, 0.24, -1.2]]}], "infrared_active_frequencies_cm-1": [43, 47, 55, 61, 65, 74, 75, 84, 88, 91, 93, 102, 117, 122, 123, 129, 130, 140, 141, 152, 156, 158, 166, 180, 183, 213, 216, 233, 237, 259, 262, 276, 276, 291, 293, 299, 311, 348, 359, 371, 373, 383, 390, 405, 406, 429, 452, 461, 470, 544, 545, 601, 604, 625, 630, 671, 685, 709, 714, 744, 761, 771, 787], "permittivity_that_each_adds": [0.21, 0.06, 0.48, 2.09, 1.83, 0.16, 0.02, 0.07, 0.28, 1.05, 0.11, 0.04, 0.88, 0.01, 0.3, 0.05, 0.11, 0.05, 0.01, 0.01, 2.28, 0.02, 0.01, 0.19, 0.91, 0.14, 0.16, 0.05, 0.49, 0.28, 0.19, 0.07, 0.2, 0.05, 0.73, 0.46, 0.08, 0.09, 0.05, 0.1, 0.28, 0.02, 0.16, 0.02, 0.04, 0.06, 0.01, 0.01, 0.06, 0.19, 0.01, 0.11, 0.03, 0.01, 0.13, 0.09, 0.05, 0.01, 0.02, 0.03, 0.0, 0.03, 0.0], "other_optical_frequencies_cm-1": [37, 38, 50, 52, 55, 59, 61, 66, 77, 78, 85, 88, 106, 106, 110, 119, 138, 140, 145, 146, 149, 164, 171, 181, 193, 199, 207, 213, 216, 222, 224, 240, 251, 258, 274, 282, 304, 318, 319, 340, 341, 347, 354, 368, 372, 376, 415, 417, 461, 464, 490, 498, 564, 593, 620, 629, 637, 638, 652, 653, 688, 693, 752, 753, 777, 785], "highest_polar_longitudinal_frequency_cm-1": 792}, "structure": {"cell": {"a": 10.303, "b": 5.29, "c": 15.704, "beta": 121.15}, "sites": [["Ba", "4e", 0.0803, 0.2404, 0.3949], ["Te", "4e", 0.2356, 0.2281, 0.2079], ["Te", "4e", 0.3129, 0.7399, 0.1066], ["Te", "4e", 0.4235, 0.6952, 0.9074], ["O", "4e", 0.063, 0.2145, 0.7118], ["O", "4e", 0.1585, 0.5236, 0.0961], ["O", "4e", 0.1585, 0.0285, 0.0886], ["O", "4e", 0.2441, 0.7293, 0.4725], ["O", "4e", 0.2569, 0.6279, 0.7692], ["O", "4e", 0.3959, 0.1456, 0.4343], ["O", "4e", 0.4198, 0.1156, 0.6202]], "relaxed_in": "r²SCAN", "starting_structure": "a measured one from the Crystallography Open Database"}, "ground_state": {"method": "r²SCAN", "program": "dft", "energy_above_hull_meV_per_atom": 0, "magnetic_order": "none"}, "notes_on_the_results": {"notes": ["Of the 15.8 that the ions add to the mean permittivity, 2.28 comes from the vibration at 156 cm⁻¹ (kinetic energy 56% Te and 42% O), 2.09 from that at 61 cm⁻¹ (60% Ba, 28% Te and 12% O) and 1.83 from that at 65 cm⁻¹ (66% Ba, 23% Te and 12% O). The lowest vibration that adds 0.1 or more is at 43 cm⁻¹ (53% Te, 33% Ba and 14% O), and adds 0.21. The polar vibrations' mean frequency, weighted by what each adds and taken over inverse squares, is 94 cm⁻¹.", "The lowest optical vibration's kinetic energy is 59% Te, 22% Ba and 19% O, and the highest one's 89% O and 11% Te.", "The structure's symmetry forbids piezoelectricity."]}, "run_times": {"this_property": ["r²SCAN DFPT Γ-point phonons, permittivity and Born charges with their ground state (44 atoms, 16 k-points, further k-points of its own for the field's response): 10 s on one H100 GPU."]}}